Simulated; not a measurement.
{"formula": "Ti12AgIn3", "space_group": "P4/mmm", "property": "magnetocrystalline anisotropy and orbital moments", "method": {"name": "r²SCAN with spin–orbit coupling, in the projected form, by second variation, summed by tetrahedra, without the spins' canting", "program": "dft", "known_error": "On 20 ferromagnetic metals in our tests, given their measured structures and orders, it had the measured easy direction for 16 and the anisotropy constant within a factor of two for 10, but another order can reverse its sign. r²SCAN has no unique form for spins that can tilt. On 60 random magnets with small cells, in the DFT code but with smearing, older PAW data and coarser k-meshes, the spin–orbit part in its multicollinear form, which we trust less, differed from the projected form's by a median of 21%, and had the other sign for 6."}, "notes": ["The anisotropy is for 0 K, and includes the dipolar energy. We haven't tested the orbital moments against measurements.", "An element's sites are numbered as they come in the structure.", "The remaining notes are on the crystal's structure and ground state.", "r²SCAN can give a metal moments that are too large, or that the real one lacks, and can choose the wrong order."], "values": {"anisotropy_constant_MJ_per_m3": -0.13, "anisotropy_energy_meV_per_magnetic_atom": -0.02, "easy_plane_at_right_angles_to": "c", "direction_is_clear_of_the_k_point_error": true, "field_that_turns_it_out_of_the_plane_T": 0.48, "spin_magnetisation_T": 0.69, "orbital_moments_μB": {"spins along c": {"Ti1": -0.011, "Ti2": -0.013, "Ti3": -0.013, "Ti4": -0.013, "Ti5": -0.018, "Ag": 0.011, "In1": -0.002, "In2": -0.003}, "spins along a": {"Ti1": -0.011, "Ti2": -0.018, "Ti3": -0.017, "Ti4": -0.013, "Ti5": -0.016, "Ag": 0.01, "In1": 0.0, "In2": -0.002}}}, "structure": {"cell": {"a": 4.217, "c": 16.512}, "sites": [["Ti", "1a", 0, 0, 0], ["Ti", "1b", 0, 0, 0.5], ["Ti", "2g", 0, 0, 0.245], ["Ti", "4i", 0, 0.5, 0.119], ["Ti", "4i", 0, 0.5, 0.3724], ["Ag", "1c", 0.5, 0.5, 0], ["In", "1d", 0.5, 0.5, 0.5], ["In", "2h", 0.5, 0.5, 0.246]], "relaxed_in": "r²SCAN", "starting_structure": "a calculated one from the Alexandria database"}, "ground_state": {"method": "r²SCAN", "program": "dft", "energy_above_hull_meV_per_atom": 32, "magnetic_order": "ferromagnetic"}, "notes_on_the_results": {"notes": ["Spin–orbit coupling is added to the collinear state by second variation. In r²SCAN the spin moments within atomic spheres are Ti1 1.11, Ti2 1.25, Ti3 1.23, Ti4 1.05, Ti5 1.23, Ag 0.06, In1 −0.07, In2 −0.07 μB.", "The spins lie in the plane at right angles to c. Along c they cost 0.0201 meV per magnetic atom more, so K = −0.132 MJ/m³, to within about 0.009 from the k-points and how they are summed.", "In meV per magnetic atom, the energy along a less that along c is made of −0.0184 from spin–orbit coupling in second variation with smearing, −0.0022 from removing the smearing and +0.0006 from the dipolar fields between the atoms (without a sample's shape). Half the change in each element's spin–orbit energy is Ti +0.0036, Ag −0.0047, In −0.0158. That splits what two elements cause together equally between them, and would add up to the first part if second order were exact.", "Orbital moments are means over a site's atoms, projected on orthogonalised (Löwdin) atomic orbitals, in second variation, and positive where parallel to the atom's spin.", "As a magnet it has no easy axis, and so no magnetic hardness.", "The dipolar part is summed over the spin density of the run without spin–orbit coupling. It leaves out each atom's field on itself, taking an atom to be all the points that lie nearest to it. With touching spheres as the atoms, it would be +0.0005 meV per magnetic atom, in place of +0.0006.", "In its projected form, r²SCAN sees the spin density only along the direction that is being tested, so a tilt of the spins away from that direction has no exchange field. Symmetry lets the spins cant when they lie along some of these directions. The projected form leaves out the energy of that canting, which can exceed the whole anisotropy, and reverse its sign.", "The finest k-mesh has 1,944 points. The directions' energies are summed on it by tetrahedra, which have no smearing but converge more slowly with the k-mesh. The density, the spin and orbital moments and the elements' shares have a Gaussian smearing of 0.1 eV. The PAW data and the cutoff, of 462 eV, are the defaults of the DFT code."]}, "run_times": {"this_property": ["r²SCAN single point (16 atoms, 243 k-points, spin-polarised): 43 s on 8 vCPUs (Intel Xeon).", "NumPy and SciPy, dipolar sum over the spin density: 11 s on 8 vCPUs (Intel Xeon).", "r²SCAN single point with force-theorem magnetic anisotropy, continued from the converged state (16 atoms, 243 k-points, 1,944-point k-mesh for the non-self-consistent bands, spin-polarised): 7.2 min on 8 vCPUs (Intel Xeon).", "Together these used 65 vCPU-minutes."]}}